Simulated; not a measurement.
{"formula": "FeTi2O2(PO4)2", "space_group": "P2_1/c", "property": "electronic permittivity and Born charges", "method": {"name": "HSE06 perturbation theory, with the ions held, on the structure from r²SCAN+U (U = 2.5 eV on Fe and 1.4 eV on Ti), in its magnetic order", "program": "dft", "known_error": "In our tests of HSE06 on 15 magnetic insulators, beside four in which it gave no value or didn't finish, the electronic permittivity was typically 6% from the measured one, and no crystal's mean error was much over 10%, except in two compounds of Eu, whose values were 20 and 51% too high."}, "notes": ["The indices and the reflectance, at normal incidence, hold well below the gap and above the vibrations, and the polarisability is by Clausius and Mossotti's relation. A single permittivity is a mean over directions, and the single index and the reflectance follow from the mean electronic permittivity. The principal indices are listed lowest first, and the birefringence is their spread.", "Tensors have x along a and y in the plane of a and b, and a Born tensor is that of the atom at its site's listed position, with a row for each direction of the field. An element's sites are numbered in the structure's order.", "The structure's stability wasn't tested in HSE06.", "The remaining notes are on the crystal's structure and ground state.", "In our tests on oxides, the gap in r²SCAN with a U missed measured ones by 0.5 eV on average, and was about as often too wide as too narrow.", "r²SCAN+U can choose the wrong magnetic order, or give one to a crystal that really has none."], "caution": "The crystal's structure or ground state is in some doubt; see the notes after the results.", "structure": {"cell": {"a": 7.379, "b": 7.393, "c": 7.354, "beta": 119.22}, "sites": [["Fe", "2a", 0, 0, 0], ["Ti", "4e", 0.2668, 0.2239, 0.7911], ["P", "4e", 0.2475, 0.623, 0.9981], ["O", "4e", 0.0583, 0.7495, 0.9068], ["O", "4e", 0.2277, 0.0036, 0.3226], ["O", "4e", 0.2348, 0.1629, 1.0031], ["O", "4e", 0.2562, 0.5106, 0.1769], ["O", "4e", 0.441, 0.7409, 0.0778]], "relaxed_in": "r²SCAN+U (U = 2.5 eV on Fe and 1.4 eV on Ti)", "starting_structure": "a calculated one from the Materials Project"}, "values": {"electronic_permittivity": 3.69, "refractive_index": 1.92, "principal_refractive_indices": [1.869, 1.879, 2.011], "birefringence": 0.142, "reflectance_below_the_gap": 0.099, "electronic_polarisability_Å3_per_formula_unit": 19.8, "electronic_permittivity_tensor": [[3.76, 0, -0.27], [0, 3.53, 0], [-0.27, 0, 3.77]], "born_charges_e": [{"site": "Fe", "mean": 2.26, "tensor": [[2.28, 0.12, -0.09], [0.1, 2.47, 0.15], [-0.32, -0.32, 2.02]]}, {"site": "Ti", "mean": 5.32, "tensor": [[5.61, 0, -0.88], [0.58, 4.62, 0.42], [-0.69, 0.18, 5.73]]}, {"site": "P", "mean": 4.55, "tensor": [[4.75, 0.53, 0.33], [0.25, 4.62, -0.35], [0.17, 0.18, 4.29]]}, {"site": "O1", "mean": -2.11, "tensor": [[-2.54, 0.66, -0.76], [0.81, -2.16, 0.27], [-0.64, 0.13, -1.63]]}, {"site": "O2", "mean": -2.05, "tensor": [[-1.31, -0.33, 0.13], [-0.42, -2.47, 0.59], [0.24, 0.93, -2.37]]}, {"site": "O3", "mean": -2.41, "tensor": [[-2.57, -0.44, 1.84], [-0.53, -1.35, 0.23], [1.66, 0.18, -3.3]]}, {"site": "O4", "mean": -2.17, "tensor": [[-1.43, -0.89, 0.62], [-0.62, -2.86, 1.36], [0.49, 1.29, -2.21]]}, {"site": "O5", "mean": -2.27, "tensor": [[-3.65, -1.07, -1.22], [-1.16, -1.64, -0.49], [-1.07, -0.42, -1.52]]}]}, "ground_state": {"method": "r²SCAN+U", "program": "dft", "energy_above_hull_meV_per_atom": 0, "magnetic_order": "ferromagnetic", "kind_of_order_is_decided_in_this_method": false}, "notes_on_the_results": {"notes": ["The remaining notes are on the crystal's structure and ground state.", "The magnetic order is undecided, since the lowest states are too close to rank with confidence."]}, "run_times": {"this_property": ["HSE06 single point (30 atoms, 16 k-points, spin-polarised): 8.3 min on 16 vCPUs (AMD EPYC).", "HSE06 DFPT permittivity and Born charges with their ground state (30 atoms, 16 k-points, spin-polarised): 23 min on 32 vCPUs (AMD EPYC).", "Together these used 15 vCPU-hours."]}}